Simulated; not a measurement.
{"formula": "RbNa2BO3", "space_group": "Pmmn", "property": "point defect", "of": {"defect": "Mg on Na's site"}, "method": {"name": "HSE06 supercell at one k-point, with the atoms held where r²SCAN left them after a search in PBEsol, and corrected for its size", "program": "VASP 6.6.1, with our DFT code for the band gap and the permittivities, and pydefect 0.10.1 for the correction"}, "notes": ["Charges from +1 to −1 were calculated, in a supercell of 56 atoms whose images lie 10.0 Å apart. There, at one mean-value k-point, away from Γ, VASP relaxed eleven defect structures with PBEsol, and then, with r²SCAN, the best at each charge that the defect held. A relaxation stops, often at its first step in the second functional, once it is predicted to gain under 4 meV more in the first or 8 meV in the second, and that gain is counted. One that runs out of steps may have up to 50 meV left. The size correction (after Kumagai and Oba) uses a static permittivity of 6.0 to 7.1 by axis.", "Only the nearest neighbours are listed, so longer bonds may be left out.", "The remaining notes are on the crystal's structure and ground state.", "The gap in r²SCAN is typically 20 to 30% too narrow, by our tests."], "caution": "Some of these results are doubtful; see the notes after them.", "structure": {"origin_choice": 2, "cell": {"a": 5.668, "b": 6.084, "c": 5.526}, "sites": [["Rb", "2a", 0.25, 0.25, 0.1104], ["Na", "4e", 0.25, 0.5187, 0.6343], ["B", "2b", 0.25, 0.75, 0.2133], ["O", "2b", 0.25, 0.75, 0.9639], ["O", "4f", 0.5398, 0.25, 0.655]], "relaxed_in": "r²SCAN", "starting_structure": "a measured one from the Crystallography Open Database"}, "values": {"host_band_gap_eV": 4.85, "stable_charges": [1, 0], "further_charges_may_be_stable": true, "transition_levels": [{"charges": "+1/0", "above_valence_band_eV": null, "below_conduction_band_eV": null}]}, "ground_state": {"method": "r²SCAN", "program": "our DFT code", "energy_above_hull_meV_per_atom": 0, "magnetic_order": "none"}, "notes_on_the_results": {"notes": ["VASP then ran HSE06 on two of the defect's structures and on the perfect cell, with the atoms held. Those are the states that were stable in r²SCAN or might become so, and the hybrid hasn't tested any other charge. The valence-band top is the perfect cell's highest level, moved by r²SCAN's step from its k-point to the true top, and the gap of 4.9 eV is HSE06's by our DFT code.", "As the Fermi level rises through the gap, the defect's charge goes from +1 to 0. (+1/0) isn't settled: at a charge of 0, the search for a trapped electron found only one that has at most a quarter of its orbital on any one atom, and whose depth this method can't give. Such a carrier can still be a small polaron that one atom shares with its neighbours. By r²SCAN or r²SCAN+rVV10, with the self-interaction taken out, most that we examined had over two thirds of their orbital on seven atoms. It isn't known whether the defect can turn negative.", "Counting from the valence-band top, the study from r²SCAN's energies, in the same gap, has (+1/0) not settled.", "At a charge of +1, it has 5 O at 2.00 to 2.22 Å and 1 B at 2.59 Å, where Na had 5 O at 2.30 to 2.44 Å and 1 B at 2.72 Å.", "In HSE06 some of the charge is in a band at a charge of 0, so that state is left out.", "These further numbers aren't settled. A state at a charge of 0 isn't counted, since some of the charge is in a band. If it is counted, then by HSE06's own states, at +1 and 0, (+1/0) lies 0.08 eV inside the conduction band. The energy of an electron in a wide orbital depends on the cell. At its one k-point, the perfect crystal's lowest empty level lies 0.60 eV above the conduction-band bottom, and the electron gains up to 0.17 eV by exchange with itself.", "HSE06 often makes so wide a gap too narrow, by a few tenths of an eV or, in the widest, by over 2 eV, so levels may lie further from one edge or both than is given, and one just inside the true gap may be missed."], "on_the_method": {"known_error": "Twenty donors' levels were 0.13 eV from measured ones on average, but the eight deeper than 0.1 eV were 0.3 off and the worst 1.2."}}, "run_times": {"this_property": ["Our DFT code, r²SCAN single point (14 atoms, 54 k-points): 8 s on 4 vCPUs (AMD EPYC).", "Our DFT code, HSE06 single point (14 atoms, 36 k-points): 22 s on 16 vCPUs (AMD EPYC).", "Our DFT code, r²SCAN single point with band energies (14 atoms, 108 k-points, bands at 4 k-points): 9 s on 4 vCPUs (AMD EPYC).", "Our DFT code, r²SCAN DFPT Γ-point phonons, permittivity and Born charges with their ground state (14 atoms, 54 k-points, further k-points of its own for the field's response): 25 s on 16 vCPUs (AMD EPYC).", "pydefect, finite-size charge corrections, 14 runs: 2 to 3 s each on 4 vCPUs (AMD EPYC), summing to 33 s.", "Its runs, timed or not, include those on the perfect crystal, and the semilocal search for the defect's structures."]}}